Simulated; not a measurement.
{"formula": "HgCd3Te4", "space_group": "P-43m", "property": "point defect", "of": {"defect": "Te on Hg's site"}, "method": {"name": "DD-RSH-CAM supercell at one k-point, with the atoms held where r²SCAN+rVV10 left them after a search in PBEsol, and corrected for its size", "program": "VASP 6.6.1, with our DFT code for the band gap and the permittivities, and pydefect 0.10.1 for the correction", "known_error": "This sort of defect wasn't checked systematically, but donors' levels deeper than 0.1 eV were 0.4 eV from measured ones on average, and anion vacancies' 0.2 eV."}, "notes": ["Charges from +4 to −2 were calculated, in a supercell of 48 atoms whose images lie 11.3 Å apart. There, at one mean-value k-point, away from Γ, VASP relaxed 24 defect structures with PBEsol, and then, with r²SCAN+rVV10, the best at each charge that the defect held. A relaxation stops, often at its first step in the second functional, once it is predicted to gain under 4 meV more in the first or 8 meV in the second, and that gain is counted. One that runs out of steps may have up to 50 meV left. The size correction (after Kumagai and Oba) uses a static permittivity of 13.2.", "The remaining notes are on the crystal's structure and ground state.", "The ground state's two gaps alone don't show whether spin–orbit coupling has inverted the bands.", "Without spin–orbit coupling, a narrow gap in r²SCAN+rVV10 of a compound of Sb, Te, Hg or Tl can be too wide as well as too narrow.", "With spin–orbit coupling a gap in r²SCAN+rVV10 is usually too narrow, unless the bands are inverted, so it needn't be nearer the real one than the gap without."], "caution": "Some of these results are doubtful; see the notes after them.", "values": {"host_band_gap_eV": 1.44, "stable_charges": [2, 1, 0, -2], "further_charges_may_be_stable": true, "transition_levels": [{"charges": "+2/+1", "above_valence_band_eV": 0.27, "below_conduction_band_eV": 1.17}, {"charges": "+1/0", "above_valence_band_eV": 0.49, "below_conduction_band_eV": 0.95}, {"charges": "0/-2", "above_valence_band_eV": 1.44, "below_conduction_band_eV": 0.0}]}, "structure": {"cell": {"a": 6.519}, "sites": [["Hg", "1a", 0, 0, 0], ["Cd", "3c", 0, 0.5, 0.5], ["Te", "4e", 0.2506, 0.2506, 0.2506]], "relaxed_in": "r²SCAN+rVV10", "starting_structure": "an ordered model of a disordered alloy, made by putting other elements into a structure from the Materials Project or the Crystallography Open Database and relaxing it with the learned potential PET-OMat"}, "ground_state": {"method": "r²SCAN+rVV10", "program": "our DFT code", "energy_above_hull_meV_per_atom": 4, "magnetic_order": "none"}, "notes_on_the_results": {"notes": ["VASP then ran DD-RSH-CAM on five of the defect's structures and on the perfect cell, with the atoms held. Those are the states that were stable in r²SCAN or might become so, and the hybrid hasn't tested any other charge. The valence-band top is the perfect cell's highest level, moved by r²SCAN's step from its k-point to the true top, and the gap of 1.4 eV is DD-RSH-CAM's by our DFT code. These values leave out spin–orbit coupling, which narrows the ground state's gap by 0.26 eV. DD-RSH-CAM's share of exact exchange falls from 100% at short range to 11% at long range, which is the inverse of the crystal's electronic permittivity, and is half way between at 0.4 Å.", "As the Fermi level rises through the gap, the defect's charge goes from +2 to +1, then 0, then −2. (+2/+1) lies 0.27 eV above the valence-band top and 1.17 eV below the conduction-band bottom. (+1/0) lies 0.49 eV above the valence-band top and 0.95 eV below the conduction-band bottom. (0/−2) lies 1.44 eV above the valence-band top and 0.00 eV below the conduction-band bottom. It takes more than one electron at once, but there the charge −1 lies 0.02 eV higher, so near that a negative U isn't shown.", "Counting from the valence-band top, the study from r²SCAN+rVV10's energies, in HSE06's gap of 1.1 eV, has (+2/+1) at 0.14 eV; (+1/0) at 0.36 eV. That puts (+2/+1) 0.98 eV and (+1/0) 0.76 eV below HSE06's conduction-band bottom.", "At a charge of +2, it has 4 Te at 2.95 to 2.99 Å, where Hg had 4 Te at 2.83 Å. At a charge of +1, with one unpaired electron and 86% of the atoms' spin on two Te, it has 4 Te at 2.93 to 3.38 Å, where Hg had 4 Te at 2.83 Å, and lies 0.6 Å off the site. At a charge of 0, it has 3 Te at 2.91 to 2.96 Å, where Hg had 4 Te at 2.83 Å, and lies 1.0 Å off the site. At a charge of −2, it has 1 Cd at 2.81 Å and 2 Te at 2.86 to 3.12 Å, where Hg had 4 Te at 2.83 Å, and lies 1.7 Å off the site, and one Te atom has moved 1.3 Å away from the defect's site.", "That near the valence-band top, and at so high a charge, (+2/+1) may not lie in the gap at all, given the error of the correction for the cell's size. That near the conduction-band bottom, and at so high a charge, (0/−2) may not lie in the gap at all, given the error of the correction for the cell's size.", "Places off the site weren't searched at a charge of +4, and so small an ion may lie lower at one. Only the nearest neighbours are listed, so longer bonds may be left out.", "The charge +1 is stable by only 0.11 eV, which is within this method's error, so it may not be stable at all.", "Another form of this crystal is 1 meV per atom lower, so this one may be unstable to a distortion that this supercell can't hold."]}, "run_times": {"this_property": ["Our DFT code, r²SCAN DFPT permittivity and Born charges with their ground state (8 atoms, 128 k-points, 128-point k-mesh for the density and further k-points of its own for the field's response): 41 s on 16 vCPUs (AMD EPYC).", "Our DFT code, RPA@r²SCAN dielectric matrix at one q-point with its ground state (8 atoms, 4 k-points, 1,156 empty bands, 150 eV screening cutoff): 23 s on 16 vCPUs (AMD EPYC).", "Our DFT code, DD-RSH-CAM single point (8 atoms, 54 k-points): 31 s on 16 vCPUs (AMD EPYC).", "Our DFT code, r²SCAN single point, 2 runs (8 atoms): 6 s (32 k-points) and 10 s (128 k-points) on 4 vCPUs (AMD EPYC).", "Our DFT code, r²SCAN single point with band energies, 3 runs (8 atoms, 5×5×5 k-mesh): from 9 s (bands at 2 k-points) to 16 s (bands at 36 k-points) on 4 vCPUs (AMD EPYC), summing to 35 s.", "Our DFT code, HSE06 single point (8 atoms, 54 k-points): 28 s on 16 vCPUs (AMD EPYC).", "Our DFT code, r²SCAN DFPT Γ-point phonons, permittivity and Born charges with their ground state (8 atoms, 128 k-points, 128-point k-mesh for the density and further k-points of its own for the field's response): 70 s on 16 vCPUs (AMD EPYC).", "pydefect, finite-size charge corrections, 27 runs: 2 to 3 s each on 4 vCPUs, summing to 67 s.", "Its runs, timed or not, include those on the perfect crystal, and the semilocal search for the defect's structures."]}}